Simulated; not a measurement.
{"formula": "Hf3Fe8Ge", "space_group": "R3m", "property": "magnetic moments under pressure", "method": {"name": "r²SCAN, from cells of slightly less and more volume with the shape and atoms relaxed, at 0 K", "program": "dft", "known_error": "In our tests of r²SCAN on three strongly magnetic metals, the net moment's fall with pressure was within 12% of the measured one in two of them, but three times too small in YFe₂, and in 29 crystals whose d ln m/d ln V was 1 or more, another meta-GGA found no magnetic order in half, and typically differed by a factor of two in the rest."}, "notes": ["The values leave out spin–orbit coupling.", "The remaining notes are on the crystal's structure and ground state.", "r²SCAN puts the magnetic metals Cr, Fe and Co too low in energy beside many of their compounds, so one that has been made can seem unstable, most of all where that element is among its competing phases.", "r²SCAN can give a metal moments that are too large, or that the real one lacks, and can choose the wrong order."], "values": {"log_moment_slope_with_log_volume": 1.04, "hydrostatic_bulk_modulus_GPa": 155}, "structure": {"cell": {"a": 4.928, "c": 24.026}, "sites": [["Hf", "3a", 0, 0, 0], ["Hf", "3a", 0, 0, 0.1273], ["Hf", "3a", 0, 0, 0.5065], ["Fe", "3a", 0, 0, 0.3145], ["Fe", "3a", 0, 0, 0.8149], ["Fe", "9b", 0.1664, 0.8336, 0.398], ["Fe", "9b", 0.1675, 0.8325, 0.8983], ["Ge", "3a", 0, 0, 0.6306]], "relaxed_in": "r²SCAN", "starting_structure": "a calculated one from the Alexandria database"}, "ground_state": {"method": "r²SCAN", "program": "dft", "energy_above_hull_meV_per_atom": 91, "magnetic_order": "ferrimagnetic"}, "notes_on_the_results": {"notes": ["With 2% less and more volume (steps of 0.02 in ln V), and the shape and atoms relaxed, in the same magnetic order, the pressure changes by +3.22 and −2.98 GPa, which is a bulk modulus of 155 GPa. Each 1% of volume changes a by 0.33% and c by 0.33%.", "The integral of the spin density's size, which is 1.98 μB per atom, changes by −2.15% when squeezed and by +2.02% when stretched, so d ln m/d ln V is 1.04. The net moment changes by −0.158 and +0.134 μB per formula unit."]}, "run_times": {"this_property": ["r²SCAN relaxation in a fixed cell, 5 runs (12 atoms, 500 k-points, spin-polarised): from 24 s to 2.0 min (both of those: 3 steps) on 16 vCPUs, summing to 5.5 min."]}}